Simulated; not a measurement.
{"formula": "Cs2KCoF6", "space_group": "Immm", "property": "surface energy and band edges", "of": {"face": "(0 0 1)", "terminations": ["half a plane of Cs, with F at 0.32 Å beneath it as cut", "half a plane of Cs, with F at 0.31 Å beneath it as cut"]}, "method": {"name": "r²SCAN+U (U = 2.3 eV on Co) on a slab, with HSE06 for the band edges that are marked so", "program": "dft", "known_error": "Magnets with a gap are untested, and on ten faces of other crystals ionisation energies were on average 0.8 eV too low in r²SCAN and 0.4 eV off in HSE06, and up to 1.7 and 1.1 too low. No slab in those tests had a U."}, "notes": ["The slab was started in the crystal's magnetic order, and no other was tried at the face.", "The band edges are the crystal's own, and leave out the face's states in the gap, which either side may hold.", "The moments are sizes, for each element's outermost atoms, however deep those lie. Each is within a sphere whose radius is about 0.4 of its atom's shortest bond, so a change in that bond at the face changes the value by that alone.", "The cut leaves half of one plane on each side, and a face that ends in a whole plane can have very different values.", "The cut breaks 29.8 Cs–F (3.18 to 3.21 Å) and 5.0 K–F (2.57 Å) bonds per nm², for the two new faces together.", "The slab's two sides differ, so its energy and stress are their means, and any pair of numbers is in the order of the terminations.", "The slab is bare and stoichiometric. A learned potential (PET-OMat) chose its cut and starting positions, from which r²SCAN+U relaxed it, with its middle held. A reconstruction may have been missed.", "The remaining notes are on the crystal's structure and ground state.", "In our tests on five chlorides and bromides, the gap in r²SCAN with a U was up to 1.5 eV too narrow. We have tested no fluoride, whose gap may be several eV too narrow.", "r²SCAN+U can choose the wrong magnetic order, or give one to a crystal that really has none.", "With a U, an order of the d orbitals can distort a crystal far more than it really does."], "caution": "Some of these results are doubtful; see the notes after them.", "structure": {"cell": {"a": 6.325, "b": 6.371, "c": 9.047}, "sites": [["Cs", "4i", 0, 0, 0.2508], ["K", "2b", 0, 0.5, 0.5], ["Co", "2d", 0.5, 0, 0.5], ["F", "4j", 0.5, 0, 0.2841], ["F", "8n", 0.211, 0.2843, 0]], "relaxed_in": "r²SCAN+U (U = 2.3 eV on Co)", "starting_structure": "a calculated one from the Materials Project", "slab": {"atoms": 100, "thickness_A": 22.6, "surface_cell": {"a": 6.37, "b": 12.65, "gamma": 90.0}}}, "values": {"mean_surface_energy_J_per_m2": 0.43, "ionisation_energy_eV": [5.85, 5.7], "electron_affinity_eV": [3.31, 3.16], "ionisation_energy_hse06_eV": [6.86, 6.71], "electron_affinity_hse06_eV": [2.74, 2.59], "filled_surface_states_above_valence_top_eV": 0.21, "mean_tensile_surface_stress_averaged_over_directions_N_per_m": 0.2, "outer_atoms_move_out_from_slab_middle_A": [{"Cs": -0.27}, {"Cs": -0.36}], "moment_within_spheres_of_topmost_atoms_μB": [{"Co": 3.16}, {"Co": 3.11}], "their_moment_within_spheres_in_the_crystal_μB": [{"Co": 3.16}, {"Co": 3.16}]}, "ground_state": {"method": "r²SCAN+U", "program": "dft", "energy_above_hull_meV_per_atom": 0, "magnetic_order": "antiferromagnetic", "kind_of_order_is_decided_in_this_method": false}, "notes_on_the_results": {"notes": ["In HSE06 the crystal and the slab may have their open shells in different states, so its band edges are less sure.", "In the slab's middle, the orbitals that have a U started from the crystal's own filling. Near its faces they went on from a thinner slab's, which had started from that too. The free atoms were slightly shaken. Some or all of the outer Co ions ended in another filling than the crystal's. The outer ions' other fillings weren't searched, and one may lie lower.", "Another cut of this face gives 0.38 J/m², as the mean of its two sides.", "The remaining notes are on the crystal's structure and ground state.", "The crystal's structure is within 0.1 Å of space group Fm-3m.", "The crystal's relaxation began in space group Fm-3m with 10 atoms in the primitive cell, and didn't keep that symmetry.", "The magnetic order is undecided, since the lowest states are too close to rank with confidence."]}, "run_times": {"this_property": ["The learned potential PET-OMat, first guess at the structure, which DFT may not use (20 atoms): 13 s on 4 vCPUs (AMD EPYC).", "The learned potential PET-OMat, screening and relaxations of candidate slabs, 4 runs: from 91 s (at most 96 atoms, 1 face) to 5.3 min (at most 96 atoms, 9 faces) on 16 vCPUs (AMD EPYC), summing to 12 min.", "r²SCAN+U single point, 20 runs (spin-polarised): from 23 s (60 atoms, 2 k-points, cell with vacuum) to 11 min (100 atoms, 8 k-points, cell with vacuum) on 16 vCPUs, summing to 57 min.", "r²SCAN+U relaxation in a fixed cell, 13 runs (spin-polarised): from 48 s (20 atoms, 48 k-points, 5 steps) to 11 min (60 atoms, 6 k-points, cell with vacuum, 6 steps) on 16 vCPUs, summing to 66 min.", "r²SCAN+U single point with band energies, 5 runs (8 k-points, bands at 17 k-points, spin-polarised, cell with vacuum): from 4.4 min (80 atoms) to 10 min (100 atoms) on 16 vCPUs (Intel Xeon), summing to 40 min.", "r²SCAN+U single point with band energies (20 atoms, 24 k-points, bands at 1 k-point, spin-polarised): 28 s on 4 vCPUs (Intel Xeon).", "HSE06 single point with band energies (20 atoms, 24 k-points, bands at 1 k-point, spin-polarised): 1.9 min on 16 vCPUs (Intel Xeon).", "HSE06 single point, 4 runs (spin-polarised, cell with vacuum): from 2.4 h to 4.4 h (both of those: 60 atoms, 2 k-points) on 16 vCPUs, summing to 12 h.", "HSE06 single point, with its SCF unconverged, 2 runs (60 atoms, 2 k-points, spin-polarised, cell with vacuum): 18 to 19 min each on 16 vCPUs (Intel Xeon).", "HSE06 single point, unfinished (60 atoms, 2 k-points, spin-polarised, cell with vacuum): 5.0 h on 16 vCPUs (Intel Xeon).", "Together these used 336 vCPU-hours.", "These runs were for 5 cuts of its faces together."]}}